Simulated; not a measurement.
{"reaction": "NiBr2 + NH3 → NiBr(NH2) + HBr", "what": "Exchange of Br in nickel dibromide with NH3, in the gas", "ligands": {"NH2": "amido"}, "about": "Each species is calculated as one uncharged molecule in vacuum, in its lowest form found, whatever its form in a real solid, liquid or vapour. Molecules are chosen to fill series, and some have never been made.", "series": ["Exchange of Br in MBr2 with NH3, in the gas", "Exchange of X in NiX2 with NH3, in the gas", "Exchange of Br in NiBr2 with a co-reactant, in the gas"], "method": {"program": "The DFT code, in Gaussian basis sets, with all electrons and scalar relativity (X2C).", "structures": "Shapes, conformers and spins were searched with the learned potential OrbMol-v2. The lowest few of each spin were then relaxed in PBE0-D3(BJ), which also gave the harmonic vibrations. That used x2c-TZVPPall on C and H, and the energies' basis on other atoms.", "energies": "Single points on those structures, each with a search for lower electronic states, in x2c-TZVPPall (quadruple zeta from K on) with added diffuse functions, and with no counterpoise correction. Open shells are unrestricted, and so is a singlet where that lowers it. Each species has the spin that is lowest in ωB97M-V, which is the main method. ωB97M(2) is a double hybrid. Its second-order term can fail badly for a partly filled d shell, above all in the first row.", "CCSD(T)": "On restricted Hartree–Fock orbitals, in x2c-TZVPPall, plus MP2's change on going to x2c-QZVPPall with added diffuse functions. Hf to Hg instead have cc-pwCVTZ-PP and cc-pwCVQZ-PP, with core potentials. The valence is correlated, with any shells just under it, and the rest is frozen. It isn't extrapolated to a complete basis. Where CCSD(T)'s reference wasn't Hartree–Fock's lowest determinant, both runs of MP2 kept that reference, by maximum overlap. ", "thermal_terms": "An ideal gas at 1 bar, of rigid rotors with PBE0-D3(BJ)'s unscaled harmonic vibrations. The entropy of modes under about 100 cm⁻¹ is damped by Grimme's formula. Only one conformer counts, so entropies and free energies of floppy molecules are rough. All the methods share these terms, and the spin–orbit shift.", "charges_and_bond_orders": "Intrinsic charges and spin populations come from the DFT code's own form of intrinsic atomic orbitals, and bond orders are Wiberg–Mayer indices in similar orbitals.", "spin_orbit_coupling": "Only degenerate radicals' first-order lowering is counted, from their PBE0 orbitals, or for a free atom from the DFT code's built-in PBE atom."}, "check_against_measurements": "This reaction counts as unchecked, as the check had too few cases like it. On 30 measured exchange enthalpies (nearly all the mean, per ligand, of replacing all of a centre's halides, methyls or hydrides with HF or water), ωB97M-V is off by a mean of 5 kJ/mol (11%), and passes the marks that were set beforehand.", "check_of_the_search": "Of 139 random reactions that were searched again, with 2.5 times the effort and other random starts, 0 of 263 species and 2 of 32 saddles came out over 4 kJ/mol lower. The largest fall in a barrier was 41 kJ/mol (13%). The reaction enthalpies moved by a mean of 0.1 kJ/mol (0.04%). That leaves out 1 whose repeat hadn't ended.", "doubts": ["Some of these results are doubtful; see the notes after them."], "products_less_reactants": {"enthalpy_at_298_K_kJ_per_mol": {"ωB97M-V": 95.2, "PBE0-D3(BJ)": 96.7, "r²SCAN-D4": 99.2, "ωB97M(2)": 93.8, "CCSD(T)": 91.5}, "agreement": "The 5 values agree on its sign. They span 8 kJ/mol, or 8% of ωB97M-V's.", "its_parts_kJ_per_mol": {"ωB97M-V electronic energy": 108.2, "spin–orbit shift": 0.4, "PBE0-D3(BJ) zero-point energy": -13.2, "heating to 298 K": -0.2}, "PBE0-D3(BJ)_entropy_at_298_K_J_per_mol_K": 16, "ωB97M-V_Gibbs_energy_at_1_bar_kJ_per_mol": {"298 K": 90, "500 K": 86, "700 K": 82}, "D3(BJ)_dispersion's_part_of_PBE0's_value_kJ_per_mol": 0.5}, "barrier": {"path": "One step, in the reactant's spin, in which one molecule of the co-reactant binds to the centre, and passes a hydrogen to the leaving ligand's donor atom. No other mechanism was searched, and one may be faster. Any complex of the two reactants isn't calculated here. Where a Lewis acid meets a base such as NH3 or H2O, the barrier from their complex can be higher by 100 kJ/mol or more.", "search": "It's the lowest found in 16 tries with the learned potential OrbMol-v2, refined in PBE0-D3(BJ). It was followed downhill to both sides in PBE0-D3(BJ) too. ", "check_against_measurements": "This kind of step is unchecked, as the check had no such case. A check on 9 measured activation energies (of β-hydride elimination from alkyls of B, Al and Ga, and of the decay of SiH4, Si2H6 and GeH4) missed its marks, as only 5 gave a saddle in PBE0. With ωB97M-V added for such saddles, 9 of the same cases give one, and ωB97M-V is off by a mean of 10 kJ/mol (6.3%), and most on Si2H6, whose saddle lies under its products. Its changes between like molecules are 83% off, and too few are clear for a verdict.", "notes": ["In enthalpy the saddle lies below the separate products, so parting those takes more than this barrier."], "from_the_separate_reactants_to_the_saddle_without_tunnelling": {"enthalpy_at_298_K_kJ_per_mol": {"ωB97M-V": 89.6, "PBE0-D3(BJ)": 75.4, "r²SCAN-D4": 74.7, "ωB97M(2)": 91.7}, "agreement": "The 4 values agree on its sign. They span 17 kJ/mol, or 19% of ωB97M-V's.", "no_value": {"CCSD(T)": "A run failed, or lacked memory."}, "its_parts_kJ_per_mol": {"ωB97M-V electronic energy": 102.7, "spin–orbit shift": 0.4, "PBE0-D3(BJ) zero-point energy": -8.2, "heating to 298 K": -5.3}, "PBE0-D3(BJ)_entropy_at_298_K_J_per_mol_K": -117, "ωB97M-V_Gibbs_energy_at_1_bar_kJ_per_mol": {"298 K": 124, "500 K": 149, "700 K": 173}, "D3(BJ)_dispersion's_part_of_PBE0's_value_kJ_per_mol": -5.8}, "saddle_in_PBE0-D3(BJ)": {"imaginary_wavenumber_cm⁻¹": 156, "breaking": [{"bond": "N–H", "length_Å": 1.525, "order": 0.28}, {"bond": "Ni–Br", "length_Å": 3.913, "order": 0.08}], "forming": [{"bond": "Br–H", "length_Å": 1.546, "order": 0.67}, {"bond": "Ni–N", "length_Å": 1.817, "order": 0.64}], "moving_hydrogen's_intrinsic_charge_e": 0.18, "centre's_intrinsic_charge_e": 1.12, "atoms_Å": "Ni 0.000 0.000 0.000; Br -2.548 -2.798 -0.995; Br -0.007 2.197 0.207; N 0.162 -1.809 0.056; H -1.191 -2.295 -0.453; H 0.765 -2.291 -0.599; H 0.211 -2.295 0.943"}}, "rates": {"method": "Transition-state theory for this one path, with no tunnelling or recrossing, for a free precursor molecule in 100 Pa of the co-reactant. It's capped where the step or its reverse would outrun the collisions of hard spheres 5 Å across. Where the two bind by over about 90 kJ/mol, most of the precursor can be held as their complex, and reacts more slowly than this. It's the forward rate alone, in the high-pressure limit, so a small molecule at a reactor's pressure can be far slower, and a surface far faster. The rates aren't checked against measurements, and an error of 10 kJ/mol changes one 8-fold at 300 °C. The methods share their entropies, whose error can be tenfold too, and isn't in the spread.", "200 °C": {"log10_of_the_rate_per_s": {"ωB97M-V": -6.1, "PBE0-D3(BJ)": -4.5, "r²SCAN-D4": -4.4, "ωB97M(2)": -6.3}, "spread_across_methods_in_powers_of_ten": 1.9, "in_ωB97M-V": {"set_by": "the saddle", "ΔH_kJ_per_mol": 90, "log10_of_the_prefactor_of_exp(−ΔH/RT)_per_s": 3.8}}, "300 °C": {"log10_of_the_rate_per_s": {"ωB97M-V": -4.3, "PBE0-D3(BJ)": -3.0, "r²SCAN-D4": -3.0, "ωB97M(2)": -4.5}, "spread_across_methods_in_powers_of_ten": 1.5, "in_ωB97M-V": {"set_by": "the saddle", "ΔH_kJ_per_mol": 90, "log10_of_the_prefactor_of_exp(−ΔH/RT)_per_s": 3.9}}, "400 °C": {"log10_of_the_rate_per_s": {"ωB97M-V": -3.0, "PBE0-D3(BJ)": -1.9, "r²SCAN-D4": -1.9, "ωB97M(2)": -3.2}, "spread_across_methods_in_powers_of_ten": 1.3, "in_ωB97M-V": {"set_by": "the saddle", "ΔH_kJ_per_mol": 91, "log10_of_the_prefactor_of_exp(−ΔH/RT)_per_s": 4.0}}}, "species": [{"species": "NiBr2", "name": "nickel dibromide", "formula": "Br2Ni", "spin": "triplet", "⟨S²⟩_in_ωB97M-V": 2.008, "spins_tried": ["singlet", "triplet"], "electronic_energies_of_other_low_spins_over_this_one_kJ_per_mol": {"broken-symmetry singlet (a mixture of spins, with ⟨S²⟩ = 1.01 in ωB97M-V)": {"ωB97M-V": 65.0, "PBE0-D3(BJ)": 55.0, "r²SCAN-D4": 53.8, "ωB97M(2)": 46.2}}, "starts_relaxed": {"by the learned potential": 14, "by DFT, until clearly higher": 7}, "in_PBE0-D3(BJ)": {"bonds_to_the_centre": [{"ligand": "Br", "count": 2, "distances_Å": {"Ni–Br": 2.19}, "bond_order": 0.77, "relaxed_force_constant_N_per_m": 224, "ligand's_intrinsic_charge_e": -0.52}], "angles_degrees": {"Br–Ni–Br": [180]}, "centre's_charge_e": {"intrinsic": 1.04, "Bader": 0.93}, "centre's_intrinsic_spin_population": 1.65, "dipole_moment_D": 0.0, "highest_filled_level_eV": -8.67, "orbital_gap_eV": 4.19, "zero_point_energy_kJ_per_mol": 4.6, "entropy_at_298_K_J_per_mol_K": 305, "strongest_harmonic_infrared_bands_[cm⁻¹,km/mol]": [[418, 98]], "atoms_Å": "Ni 0.000 0.000 0.000; Br -1.180 -1.802 -0.395; Br 1.182 1.801 0.397"}}, {"species": "NH3", "name": "ammonia", "formula": "H3N", "smiles": "N", "spin": "singlet"}, {"species": "NiBr(NH2)", "name": "amidobromonickel", "formula": "H2BrNNi", "spin": "triplet", "⟨S²⟩_in_ωB97M-V": 2.009, "spins_tried": ["singlet", "triplet"], "electronic_energies_of_other_low_spins_over_this_one_kJ_per_mol": {"broken-symmetry singlet (a mixture of spins, with ⟨S²⟩ = 0.90 in ωB97M-V)": {"ωB97M-V": 49.0, "PBE0-D3(BJ)": 46.7, "r²SCAN-D4": 44.1, "ωB97M(2)": 29.5}}, "starts_relaxed": {"by the learned potential": 30, "by DFT, until clearly higher": 10}, "in_PBE0-D3(BJ)": {"bonds_to_the_centre": [{"ligand": "Br", "count": 1, "distances_Å": {"Ni–Br": 2.226}, "bond_order": 0.59, "relaxed_force_constant_N_per_m": 208, "ligand's_intrinsic_charge_e": -0.63}, {"ligand": "NH2", "count": 1, "distances_Å": {"Ni–N": 1.769}, "bond_order": 0.85, "relaxed_force_constant_N_per_m": 377, "ligand's_intrinsic_charge_e": -0.44}], "angles_degrees": {"Br–Ni–N": [180]}, "centre's_charge_e": {"intrinsic": 1.06, "Bader": 0.98}, "centre's_intrinsic_spin_population": 1.65, "dipole_moment_D": 3.61, "highest_filled_level_eV": -7.63, "orbital_gap_eV": 4.18, "zero_point_energy_kJ_per_mol": 66.1, "entropy_at_298_K_J_per_mol_K": 315, "strongest_harmonic_infrared_bands_[cm⁻¹,km/mol]": [[478, 132], [611, 56], [719, 64], [3574, 54], [3666, 35]], "atoms_Å": "Ni 0.000 0.000 0.000; Br 0.579 -1.291 -1.718; N -0.458 1.027 1.365; H -1.356 1.472 1.486; H 0.137 1.260 2.147"}}, {"species": "HBr", "name": "hydrogen bromide", "formula": "HBr", "smiles": "Br", "spin": "singlet"}], "notes_on_the_results": {"doubts": ["The DFT code warned of NiBr2 in CCSD(T) (reference not lowest), so that method's value is less sure.", "The DFT code warned of NiBr(NH2) in CCSD(T) (large singles), so that method's value is less sure."]}, "run_times": ["search over shapes, conformers and spins, with the learned potential OrbMol-v2, 4 runs (2 to 5 atoms): 8 to 26 s each on 4 vCPUs (AMD EPYC).", "PBE0-D3(BJ) relaxations and vibrations, in the DFT code, 4 runs (2 to 5 atoms): 6 to 3,116 s each on 4 vCPUs (AMD EPYC).", "single points in four functionals, with PBE0's charges and bond orders, in the DFT code, 7 runs (2 to 7 atoms): 10 to 439 s each on 4 vCPUs (AMD EPYC).", "CCSD(T) in a triple-zeta basis, and MP2 in a quadruple-zeta one, in the DFT code, 3 runs (3 to 5 atoms): 152 to 249 s each on 8 vCPUs (AMD EPYC).", "CCSD(T) in a triple-zeta basis, and MP2 in a quadruple-zeta one, in the DFT code, 2 runs (2 to 4 atoms): 3 s each on 4 vCPUs (AMD EPYC).", "search for the saddle point, with the learned potential OrbMol-v2 (7 atoms): 63 s on 4 vCPUs (AMD EPYC).", "PBE0-D3(BJ) saddle search and vibrations, in the DFT code (7 atoms): 1,615 s on 4 vCPUs (AMD EPYC).", "CCSD(T) in a triple-zeta basis, and MP2 in a quadruple-zeta one, in the DFT code (7 atoms): 5,040 s on 16 vCPUs (AMD EPYC)."]}